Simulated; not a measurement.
{"formula": "CaSn4Se5", "space_group": "Immm", "property": "Seebeck coefficient against doping and temperature", "of": {"carriers": "electrons"}, "method": {"name": "Boltzmann equation at a constant relaxation time, on HSE06's bands with spin–orbit coupling, as our own script fitted them to its levels and r²SCAN's", "program": "The DFT code and BoltzTraP2 26.3.1", "known_error": "In our tests on five undoped semimetals at 300 K, it had the wrong sign in two, and missed the measured coefficients by 8 to 79 μV/K, while it gave another, Fe₂VAl, a false gap of about 1 eV. In later tests with the DFT code on ScAs and WSi₂, whose bands overlap by over 1 eV, it had the right signs, and missed their small coefficients by up to 7 μV/K. In our tests on 16 doped crystals with gaps under 1 eV in r²SCAN, it missed 66 measured coefficients by 20 μV/K in the median, and nine in ten by under 70. Our checks add no k-points between the lines that a note describes, so a value can occasionally be off by several times what they show, above all where many bands cross near an edge, as in a supercell."}, "notes": ["The undoped values hang on the gap, and the coefficient above all on the assumption that electrons and holes have the same relaxation time. At 300 K they hold only for a perfect crystal, since a real one's defects can outnumber so few carriers.", "Each mass is that of one parabolic band with as many electrons and the same conductivity or Seebeck coefficient. Those are of the electrons alone, and count the undoped crystal's own among them.", "The values without an axis are for grains of all orientations side by side.", "While one sign of carrier conducts, the coefficient depends on how the relaxation time changes with energy, and not on its length. The second set of values has scattering in proportion to the density of states, which in doped crystals missed measurements by more, nearly always falling short, and sometimes had the wrong sign.", "Doping only moves the Fermi level in the static crystal's bands, which is crude at 10²¹ per cm³. Phonon drag and polarons are left out, and whether the crystal can be so doped or so heated isn't calculated."], "caution": "Some of these results are doubtful; see the notes after them.", "values": {"net_doping_per_cm3": [1e+18, 1e+19, 1e+20, 1e+21], "seebeck_coefficient_microvolt_per_K": {"300 K": [-375, -204, -86, -34], "600 K": [-55, -289, -150, -62], "900 K": [31, -131, -197, -89]}, "seebeck_coefficient_with_scattering_by_density_of_states_microvolt_per_K": {"300 K": [-279, -106, -35, -7], "600 K": [147, -139, -75, -11], "900 K": [128, 65, -97, -21]}, "seebeck_coefficient_by_axis_microvolt_per_K": {"a": {"300 K": [-402, -234, -104, -32], "600 K": [-45, -317, -172, -58], "900 K": [30, -144, -216, -81]}, "b": {"300 K": [-369, -197, -82, -34], "600 K": [-48, -281, -144, -64], "900 K": [47, -115, -191, -93]}, "c": {"300 K": [-368, -192, -70, -42], "600 K": [-101, -274, -129, -69], "900 K": [-38, -170, -182, -92]}}, "conductivity_over_relaxation_time_1e18_per_ohm_m_s": {"300 K": [0.15, 1.4, 10, 60], "600 K": [0.4, 1.1, 9.1, 60], "900 K": [1.6, 1.7, 8.2, 58]}, "conductivity_over_relaxation_time_by_axis_1e18_per_ohm_m_s": {"a": {"300 K": [0.083, 0.82, 8.1, 64], "600 K": [0.3, 0.84, 7.8, 63], "900 K": [1.4, 1.5, 7.4, 60]}, "b": {"300 K": [0.28, 2.5, 17, 91], "600 K": [0.7, 2.0, 15, 92], "900 K": [2.9, 3.0, 14, 92]}, "c": {"300 K": [0.085, 0.78, 4.9, 24], "600 K": [0.18, 0.56, 4.1, 24], "900 K": [0.63, 0.73, 3.5, 23]}}, "undoped_seebeck_coefficient_microvolt_per_K": {"300 K": 109, "600 K": 65, "900 K": 51}, "undoped_seebeck_coefficient_with_scattering_by_density_of_states_microvolt_per_K": {"300 K": 305, "600 K": 188, "900 K": 132}, "undoped_seebeck_coefficient_by_axis_microvolt_per_K": {"a": {"300 K": 186, "600 K": 82, "900 K": 51}, "b": {"300 K": 97, "600 K": 71, "900 K": 66}, "c": {"300 K": 52, "600 K": 11, "900 K": -20}}, "undoped_conductivity_over_relaxation_time_1e18_per_ohm_m_s": {"300 K": 0.015, "600 K": 0.41, "900 K": 1.6}, "undoped_conductivity_over_relaxation_time_by_axis_1e18_per_ohm_m_s": {"a": {"300 K": 0.0098, "600 K": 0.32, "900 K": 1.4}, "b": {"300 K": 0.026, "600 K": 0.73, "900 K": 2.9}, "c": {"300 K": 0.0075, "600 K": 0.18, "900 K": 0.63}}, "undoped_carriers_of_each_sign_per_cm3": {"300 K": 3.6e+16, "600 K": 1.3e+18, "900 K": 6.8e+18}, "fermi_level_above_the_conduction_band_bottom_eV": {"300 K": [-0.04, 0.03, 0.14, 0.44], "600 K": [-0.13, -0.04, 0.11, 0.43], "900 K": [-0.16, -0.11, 0.07, 0.41]}, "conductivity_mass_in_electron_masses": {"300 K": [0.19, 0.21, 0.28, 0.47], "600 K": [0.26, 0.26, 0.31, 0.47], "900 K": [0.31, 0.32, 0.35, 0.48]}, "seebeck_mass_in_electron_masses": {"300 K": [0.41, 0.46, 0.65, 1.1], "600 K": [0.57, 0.58, 0.66, 1.1], "900 K": [0.66, 0.66, 0.71, 1.0]}, "highest_power_factor_over_relaxation_time_1e10_W_per_m_K2_s": {"300 K": 8.0, "600 K": 23, "900 K": 46}, "doping_at_that_power_factor_per_cm3": {"300 K": 6e+19, "600 K": 1e+21, "900 K": 1e+21}, "seebeck_coefficient_at_that_power_factor_microvolt_per_K": {"300 K": -111, "600 K": -62, "900 K": -89}, "with_a_coefficient_of_at_least_100_microvolt_per_K": {"highest_power_factor_over_relaxation_time_1e10_W_per_m_K2_s": {"600 K": 20, "900 K": 42}, "doping_at_that_power_factor_per_cm3": {"600 K": 1e+20, "900 K": 7e+20}, "seebeck_coefficient_at_that_power_factor_microvolt_per_K": {"600 K": -142, "900 K": -100}}, "gap_of_these_bands_eV": 0.23}, "structure": {"cell": {"a": 4.233, "b": 5.978, "c": 21.226}, "sites": [["Ca", "2a", 0, 0, 0], ["Sn", "4i", 0, 0, 0.2006], ["Sn", "4i", 0, 0, 0.4007], ["Se", "2d", 0.5, 0, 0.5], ["Se", "4j", 0.5, 0, 0.0978], ["Se", "4j", 0.5, 0, 0.2999]], "relaxed_in": "r²SCAN+rVV10", "starting_structure": "a calculated one from the Alexandria database"}, "ground_state": {"method": "r²SCAN+rVV10", "program": "dft", "energy_above_hull_meV_per_atom": 51, "magnetic_order": "none"}, "notes_on_the_results": {"notes": ["The bands are r²SCAN's, corrected by a fit to HSE06's own levels at 36 k-points. Near the edges the fit misses a point that is left out of it by about 3 meV, on average.", "The bands have a gap of 0.23 eV, against a gap of 0.12 eV in r²SCAN with spin–orbit coupling. HSE06 was made self-consistent on a thin k-mesh, which can widen a narrow gap by about 0.05 eV.", "Within 0.3 eV of their bottom, the conduction bands have minima at the zone-boundary point k = (0.5, 0.5, 0) (2 valleys) and at a point near k = (0, 0.47, 0.01) (2 valleys, 0.07 eV higher). Here k is in the reciprocal axes of the conventional cell. Valleys with a barrier of under 15 meV between them count as one. Where two bands cross, the interpolation can make the crossing look like a valley.", "The sums count the calculated bands' states within 1.2 eV of the band edges, with BoltzTraP2's limit on the Fermi function's argument (fd._FD_XMAX) set to 60. For the second set, our script finds the mean squared velocity at each energy in bins of 0.005 meV, on up to eight randomly shifted k-meshes.", "BoltzTraP2 interpolated the bands from 595 k-points that symmetry leaves distinct, and misses further points near the edges by about 1 meV. The crystal's lattice planes lie up to 10.6 Å apart, so each k-point near a band edge was put on a line of 16 across the zone, at right angles to those planes. As a check, the sums were repeated with lines of half as many, and with a Fourier series that is smoother from one line to the next, and on a coarser mesh of the interpolated bands, each time with other random shifts. That changes the given tables of Seebeck coefficients and conductivities by 2% or less, with a coefficient's size taken as at least 86 μV/K and at most 500.", "The undoped crystal's own electrons and holes change the coefficient by 10 μV/K or more up to 10¹⁹ per cm³ at 600 K and up to 10¹⁹ at 900 K, and the second set's often at heavier doping and lower temperature too. Those values, of which some even have their sign reversed, hang on the gap, and on giving electrons and holes the same relaxation time.", "The highest power factor is sought among the dopings of 10¹⁷ to 10²¹ per cm³ that give the coefficient the carriers' own sign, and leave the Fermi level within 0.5 eV of the gap. At 600 and 900 K it is still rising at one of those limits. At 600 and 900 K its coefficient is under 100 μV/K in size, so the carriers' own conduction of heat would leave a poor thermoelectric.", "The remaining notes are on the crystal's structure and ground state.", "In r²SCAN+rVV10, a gap as narrow as this crystal's is often half the real one, or less."]}, "run_times": {"this_property": ["r²SCAN single point, 2 runs (10 atoms): 6 s (40 k-points) and 23 s (200 k-points) on 4 vCPUs (Intel Xeon).", "r²SCAN single point with band energies (10 atoms, 96 k-points, bands at 110 k-points): 15 s on 16 vCPUs (Intel Xeon).", "r²SCAN single point with band energies, 3 runs (10 atoms, 96 k-points): from 13 s (bands at 11 k-points) to 21 s (bands at 39 k-points) on 4 vCPUs (Intel Xeon), summing to 49 s.", "r²SCAN+SOC single point with band energies, 6 runs (10 atoms, 80 k-points): from 8 s (bands at 4 k-points) to 43 s (bands at 92 k-points) on 16 vCPUs, summing to 2.2 min.", "Gaussian-process model of a hybrid's correction to the bands, 3 runs: 1 s each on 4 vCPUs (AMD EPYC), summing to 3 s.", "HSE06+SOC single point with band energies, 2 runs (10 atoms, 15 k-points, light settings): 1.7 min (bands at 18 k-points) and 2.2 min (bands at 12 k-points) on 16 vCPUs (Intel Xeon).", "r²SCAN+SOC single point with band energies, 4 runs (10 atoms, 80 k-points, bands at 91 k-points): 37 to 56 s each on 16 vCPUs (Intel Xeon), summing to 2.9 min.", "BoltzTraP2, band interpolation and Boltzmann transport, 4 runs (10 atoms, 8 bands): from 33 s to 61 s (both of those: 595 irreducible k-points) on 4 vCPUs, summing to 3.1 min.", "BoltzTraP2, band interpolation and search for valleys (10 atoms, 8 bands, 237 irreducible k-points): 16 s on 4 vCPUs (AMD EPYC).", "Together these used 2.8 vCPU-hours."]}}